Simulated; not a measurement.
{"material": "R-3m Pt₃Te₄(0001) on I4/mmm VNi₃(101)", "family": "joints between two conductors", "design": {"substrate": "VNi3", "film": "Pt3Te4", "fit": 1}, "method": "One abrupt interface between two stoichiometric slabs in vacuum, at 0 K, with the film strained to the substrate. Indices are on the axes of each space group's standard setting. Each crystal was relaxed beforehand in r²SCAN+rVV10 in VASP. The learned potential PET-MAD ranked its faces and endings, and with D3 chose the arrangement, and but for magnetic metals and some other magnets set the film's thinning and inner displacements and each slab's far face, which DFT holds as they are. r²SCAN+rVV10 in our DFT code (PAW, 480 eV, dipole correction) relaxed up to 6 Å on each side of the interface, and the same atoms of each slab alone, for up to three pairs of endings. The values are those of the pair with the highest work of separation less the cost of its two cuts, which is the potential's less what the bare slabs gain in DFT.", "check_against_measurements": {"summary": "The works were compared with published values for 30 pairs. The 6 pairs of solid elements, whose values rest on estimated surface energies, were 0.27 J/m² off (root mean square), but the 24 of a metal on a carbide, nitride or boride, mostly measured as liquid drops and then raised by 28% (the median by which the solid metals' calculated surface energies exceed their liquids' measured surface tensions), were 1.3 J/m² too high on average, and their differences hardly beat predicting none (1.15 against 1.26 J/m²). The work functions of 41 faces, nearly all of elements, were 0.31 eV off, and 0.11 eV too low on average. Works between other compounds, and the distance, are unchecked. About a fifth of the library was added after this comparison: most of its magnets, ordered alloys and semimetals, every crystal of over 24 atoms, and those with Pr, Nd or a noble gas.", "properties": {"work of separation": {"bar": "missed, with an error in a change of 1.18 J/m², against a bar of 0.45 and 1.44 for predicting no change", "least_change_taken_as_resolved": "1.45 J/m²"}, "contact potential": {"bar": "missed, with an error in a change of 0.41 eV, against a bar of 0.30 and 0.82 for predicting no change", "least_change_taken_as_resolved": "0.45 eV"}}}, "warnings": ["Nothing tests how far the two crystals would react in time, or whether this interface could be grown. Other faces, endings or oxygen contents can give very different values."], "substrate": {"formula": "VNi3", "space_group": "I4/mmm", "lattice_lengths_A": [3.484, 3.484, 7.109], "face": "(101)", "cells_in_the_ending": 1, "outer_planes_before_relaxing": "Ni, V at 0.8 Å, Ni at 1.6 Å, Ni at 2.3 Å", "on_the_relaxed_bare_face": "each element's outermost atom lies at a depth of 0.0 Å for Ni and 0.8 Å for V", "bare_work_function_eV": 4.76}, "film": {"formula": "Pt3Te4", "space_group": "R-3m", "lattice_lengths_A": [3.997, 3.997, 36.232], "face": "(0001)", "cells_in_the_ending": 1, "outer_planes_before_relaxing": "Te, Pt at 1.2 Å, Pt at 2.7 Å", "on_the_relaxed_bare_face": "each element's outermost atom lies at a depth of 0.0 Å for Te and 1.2 Å for Pt", "note": "The lattice lengths are the unstrained crystal's, and the bare levels the strained film's.", "bare_work_function_eV": 4.77}, "fit": "4 cells of Pt₃Te₄(0001) on 4 of VNi₃(101), with [10-10] along [010], in 55.2 Å² and 92 atoms; the film is strained by +0.7% and −1.0% in the plane and +0.5% along its normal", "values": {"work_of_separation_J_per_m2": 2.47, "shortest_distance_across_A": 2.33, "contact_potential_eV": 0.0}, "standard_errors": {}, "definitions": {"work_of_separation_J_per_m2": "The energy to part the interface into two relaxed slabs, with the film still strained.", "shortest_distance_across_A": "The shortest distance between an atom of the substrate and one of the film.", "contact_potential_eV": "The film's work function less the substrate's, on the bare faces that join."}, "search": ["the learned potential PET-MAD, with D3's dispersion, relaxed 48 placings of 6 pairs of endings, and has a work of separation of 2.56 J/m² for this one", "VNi₃ ends, before relaxing and in one cell of its face, in Ni, V at 0.8 Å, Ni at 1.6 Å, Ni at 2.3 Å", "Pt₃Te₄ ends, before relaxing and in one cell of its face, in Te, Pt at 1.2 Å, Pt at 2.7 Å"], "other_endings": ["in the same DFT with Pt₃Te₄ ending in Te, Pt at 1.4 Å, Te at 2.8 Å, which ranks 0.20 J/m² behind: contact potential −0.10 eV and work of separation 2.27 J/m², with a bare work function of 4.67 eV for Pt₃Te₄ and Te–Ni nearest across (its joined cell's furthest atom, of Te, moved 0.59 Å)", "in the same DFT with VNi₃ ending in V, Ni at 0.8 Å, Ni at 1.6 Å, Ni at 2.3 Å, which ranks 0.34 J/m² behind: contact potential +1.13 eV and work of separation 2.21 J/m², with a bare work function of 3.64 eV for VNi₃ and Te–V nearest across (its joined cell's furthest atom, of V, moved 0.34 Å)"], "bonding": "shortest distance across 2.33 Å (Te–Ni, the film's atom first); contacts within 1.17 times their covalent radii and 0.7 Å of both atoms' shortest: Te–Ni 14.5 per nm² at 2.33–3.04 Å, Te–V 7.3 per nm² at 2.73–2.91 Å, Pt–Ni 1.8 per nm² at 2.99 Å", "structure": {"cell_A": [[-6.968, 0.0, 0.0], [0.0, -7.917, 0.0], [0.0, 0.0, 36.0]], "symbols": "Ni Ni V Ni Ni Ni V Ni Ni Ni V Ni Ni Ni V Ni Ni Ni V Ni Ni Ni V Ni Ni Ni V Ni Ni Ni V Ni Ni Ni V Ni Ni Ni V Ni Ni Ni V Ni Ni Ni V Ni Ni Ni V Ni Ni Ni V Ni Ni Ni V Ni Ni Ni V Ni Te Pt Te Te Pt Pt Te Te Pt Te Te Pt Pt Te Te Pt Te Te Pt Pt Te Te Pt Te Te Pt Pt Te", "substrate_atoms": 64, "positions_from_the_learned_potential_A": [[-3.48, -1.41, 6.57], [-1.74, -3.0, 7.35], [-1.74, -0.61, 7.98], [-3.48, -2.22, 8.86], [-1.74, -3.82, 9.62], [-1.74, -1.45, 10.37], [-3.48, -3.06, 11.16], [-3.48, -0.7, 11.92], [-1.74, -2.3, 12.71], [-3.48, -3.9, 13.48], [-3.49, -1.55, 14.25], [-1.74, -3.15, 15.04], [-1.73, -0.79, 15.86], [-3.49, -2.37, 16.56], [-5.24, -4.0, 17.31], [-1.8, -1.69, 18.13], [-1.74, -5.37, 6.57], [-6.97, -6.96, 7.35], [-6.97, -4.56, 7.98], [-1.74, -6.18, 8.86], [-6.97, -7.77, 9.62], [-6.97, -5.41, 10.37], [-1.74, -7.02, 11.16], [-1.74, -4.66, 11.92], [-6.97, -6.26, 12.71], [-1.74, -7.87, 13.49], [-1.75, -5.52, 14.23], [-6.97, -7.12, 15.05], [-6.97, -4.72, 15.74], [-1.78, -6.36, 16.57], [-3.48, -7.9, 17.35], [-6.97, -5.57, 17.9], [-0.0, -1.41, 6.57], [-5.23, -3.0, 7.35], [-5.22, -0.61, 7.98], [-0.0, -2.22, 8.86], [-5.23, -3.82, 9.62], [-5.23, -1.45, 10.37], [-0.0, -3.06, 11.16], [0.0, -0.7, 11.92], [-5.23, -2.3, 12.71], [-6.97, -3.9, 13.46], [-6.97, -1.55, 14.26], [-5.23, -3.15, 15.04], [-5.23, -0.79, 15.89], [-6.96, -2.4, 16.63], [-1.73, -4.0, 17.32], [-5.15, -1.69, 18.21], [-5.23, -5.37, 6.57], [-3.48, -6.96, 7.35], [-3.48, -4.56, 7.98], [-5.23, -6.18, 8.86], [-3.48, -7.77, 9.62], [-3.48, -5.41, 10.37], [-5.23, -7.02, 11.16], [-5.23, -4.66, 11.92], [-3.48, -6.26, 12.71], [-5.23, -7.87, 13.5], [-5.22, -5.52, 14.23], [-3.49, -7.13, 15.02], [-3.48, -4.73, 15.82], [-5.19, -6.36, 16.56], [-0.0, -0.04, 17.36], [-3.49, -5.48, 18.1], [-3.54, -7.1, 29.43], [-2.37, -1.16, 28.02], [-4.68, -1.16, 26.63], [-3.46, -7.08, 23.95], [-2.38, -1.17, 22.65], [-1.12, -7.1, 21.31], [-3.38, -7.18, 19.97], [-3.54, -3.14, 29.43], [-2.37, -5.12, 28.02], [-4.68, -5.12, 26.63], [-3.55, -3.15, 23.84], [-2.29, -5.1, 22.7], [-1.21, -3.11, 21.21], [-3.48, -3.25, 19.51], [-0.06, -1.16, 29.43], [-5.85, -3.14, 28.02], [-1.19, -3.14, 26.63], [-0.05, -1.17, 23.86], [-5.83, -3.15, 22.63], [-4.67, -1.2, 21.17], [-0.04, -1.12, 19.87], [-0.06, -5.12, 29.43], [-5.85, -7.1, 28.02], [-1.19, -7.1, 26.63], [-6.94, -5.15, 23.95], [-5.76, -7.12, 22.69], [-4.56, -5.14, 21.26], [-6.91, -5.1, 20.19]], "relaxed_positions_A": [[-3.48, -1.41, 6.57], [-1.74, -3.0, 7.35], [-1.74, -0.61, 7.98], [-3.48, -2.22, 8.86], [-1.74, -3.82, 9.62], [-1.74, -1.45, 10.37], [-3.48, -3.06, 11.16], [-3.48, -0.7, 11.92], [-1.74, -2.3, 12.71], [-3.48, -3.9, 13.5], [-3.49, -1.54, 14.26], [-1.74, -3.13, 15.06], [-1.74, -0.78, 15.88], [-3.5, -2.36, 16.59], [-5.25, -3.98, 17.32], [-1.8, -1.67, 18.14], [-1.74, -5.37, 6.57], [-6.97, -6.96, 7.35], [-6.97, -4.56, 7.98], [-1.74, -6.18, 8.86], [-6.97, -7.77, 9.62], [-6.97, -5.41, 10.37], [-1.74, -7.02, 11.16], [-1.74, -4.66, 11.92], [-6.97, -6.26, 12.71], [-1.74, -7.87, 13.5], [-1.74, -5.5, 14.24], [-6.97, -7.11, 15.06], [-6.97, -4.72, 15.76], [-1.77, -6.34, 16.59], [-3.46, -7.86, 17.38], [-6.96, -5.55, 17.93], [-0.0, -1.41, 6.57], [-5.23, -3.0, 7.35], [-5.22, -0.61, 7.98], [-0.0, -2.22, 8.86], [-5.23, -3.82, 9.62], [-5.23, -1.45, 10.37], [-0.0, -3.06, 11.16], [0.0, -0.7, 11.92], [-5.23, -2.3, 12.71], [-6.97, -3.89, 13.47], [-6.96, -1.54, 14.26], [-5.22, -3.13, 15.04], [-5.23, -0.78, 15.91], [-6.95, -2.39, 16.65], [-1.72, -3.99, 17.35], [-5.16, -1.63, 18.24], [-5.23, -5.37, 6.57], [-3.48, -6.96, 7.35], [-3.48, -4.56, 7.98], [-5.23, -6.18, 8.86], [-3.48, -7.77, 9.62], [-3.48, -5.41, 10.37], [-5.23, -7.02, 11.16], [-5.23, -4.66, 11.92], [-3.48, -6.26, 12.71], [-5.23, -7.87, 13.51], [-5.22, -5.51, 14.24], [-3.48, -7.12, 15.04], [-3.48, -4.73, 15.84], [-5.19, -6.35, 16.59], [-0.0, -0.01, 17.38], [-3.5, -5.45, 18.14], [-3.59, -7.11, 29.39], [-2.41, -1.18, 27.98], [-4.73, -1.18, 26.59], [-3.47, -7.08, 23.97], [-2.39, -1.17, 22.69], [-1.13, -7.1, 21.37], [-3.38, -7.16, 20.02], [-3.59, -3.16, 29.39], [-2.41, -5.13, 27.98], [-4.73, -5.13, 26.59], [-3.58, -3.15, 23.85], [-2.32, -5.1, 22.73], [-1.26, -3.12, 21.22], [-3.48, -3.22, 19.5], [-0.1, -1.18, 29.39], [-5.9, -3.16, 27.98], [-1.24, -3.15, 26.59], [-0.05, -1.16, 23.87], [-5.86, -3.15, 22.64], [-4.67, -1.22, 21.16], [-0.07, -1.11, 19.91], [-0.1, -5.13, 29.39], [-5.9, -7.11, 27.98], [-1.24, -7.11, 26.59], [-6.95, -5.15, 23.97], [-5.76, -7.12, 22.71], [-4.59, -5.13, 21.26], [-6.94, -5.1, 20.22]], "largest_force_eV_per_A": 0.019}, "run_times": ["structure search with the learned potential PET-MAD and D3 (92 atoms): 187 s on 16 vCPUs (Intel Xeon).", "r²SCAN+rVV10 relaxation of a slab in our DFT code, 7 runs (28 to 92 atoms): 29 to 206 s each on 16 vCPUs (AMD EPYC, Intel Xeon).", "r²SCAN+rVV10 single point of a slab in our DFT code, 7 runs (28 to 92 atoms): 39 to 708 s each on 16 vCPUs (Intel Xeon)."]}